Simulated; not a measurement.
{"title": "H* → H(g), at a surface N atom on H-covered AlN(000-1)", "sort": "desorption of a radical", "process": "epitaxy on AlN from the vapour, or its doping, pretreatment or contamination", "equation": "H* → H(g)", "surface": "H-covered AlN(000-1): the face that ends in N. Three top atoms in four bear H. The site is two neighbouring top atoms (N and N), which each bear H. The step takes place at the first of those two atoms. In the equation, * marks a group on the surface.", "series": [{"series": "desorption of a radical, as the crystal changes (reaction: H* → H(g); face: (000-1); cover of the other sites: H; other atom's group: H)", "what_changes": "the crystal", "here": "AlN, at a surface N atom, with one top atom in four uncovered"}, {"series": "desorption of a radical, as the reaction changes (crystal: AlN; face: (000-1); cover of the other sites: H; other atom's group: H; at a surface N atom, with one top atom in four uncovered)", "what_changes": "the reaction", "here": "H* → H(g)"}, {"series": "desorption of a radical, as the face changes (reaction: H* → H(g); crystal: AlN; cover of the other sites: H; other atom's group: H)", "what_changes": "the face", "here": "(000-1), at a surface N atom, with one top atom in four uncovered"}], "method": {"slab": "The slab has 8 atomic layers, and was built at the bulk's r²SCAN+rVV10 lattice constants. Its lowest two layers are held, as is the underside's ending of H on three dangling bonds in four and NH₃ on the fourth. The top's reconstruction and cover were chosen, and weren't tested against others. For this record DFT relaxed all but the 45 held atoms of the slab's 126 (Al₄₈N₅₁H₂₇), in a periodic cell of 10.75 by 10.75 Å at 120° (1.00 nm²) that is 25 Å high.", "dft": "Plane-wave PAW DFT in our DFT code, with a cutoff of 510 eV (around which the plane waves fade out), a 2×2 mesh of k-points shifted from Γ by 0.5 and 0.5 of a step, Gaussian smearing of 0.02 eV and a dipole correction. Each gas is one molecule in a box, at the same cutoff. Structures were converged on r²SCAN+rVV10's own forces, to 0.03 eV/Å unless a doubt says otherwise, by our optimiser, in which a learned potential only chooses the next point. Each energy is then a single point with a search for lower electronic states, magnetic ones included. The values in HSE06-D3(BJ), rev-vdW-DF2, RPBE and ωB97M-V are such single points on r²SCAN+rVV10's structures, and not those methods' own minima or saddles. RPBE has no dispersion term, so can put a state that dispersion binds, as it does a large adsorbed molecule, far too high.", "search": "Where a state's sites or forms were searched, that was done with the potential PET-MAD (PET-MAD-S 1.6, learned from r²SCAN without spin), with D3(BJ) added. DFT relaxed the lowest few, and its lowest is given, passing over any that were seen to have split or swapped atoms. A lower form may exist."}, "known_errors": ["Too few measurements were found to check this sort of step. Against the measured barrier to methyl's desorption from GaAs(001), whose face and coverage needn't be ours, r²SCAN+rVV10 was 0.37 eV too low (19% of its size). On the same structures the error was 0.26 eV (13%) in HSE06-D3(BJ), 0.36 eV (18%) in rev-vdW-DF2, 0.74 eV (38%) in RPBE.", "On our structures, mostly of non-metals, VASP's single points repeated 133 of r²SCAN+rVV10's barriers to 0.008 eV on average (1% of their mean size), and 159 reaction energies to 0.012 eV (1%). A finer k-mesh moved such values by under 0.01 eV on average (under 1%), and by 0.17 eV at most.", "Energies are electronic ones, extrapolated to no smearing, with no zero-point, thermal or entropy terms and no spin–orbit coupling. They hold for this slab and coverage, and the slab's size wasn't varied for this case."], "values": [{"quantity": "desorption energy", "definition": "The energy that it takes to break the N–H bond and carry the radical to the gas, with the surface relaxed before and after. No path between the two was calculated.", "eV": {"r²SCAN+rVV10": 4.73, "HSE06-D3(BJ)": 4.85, "rev-vdW-DF2": 4.78, "RPBE": 4.53}, "agreement": "The slab's 3 methods with dispersion agree on the sign, and span 0.12 eV, or 3% of r²SCAN+rVV10's value. RPBE, without dispersion, has the same sign as r²SCAN+rVV10."}], "states": {"about": "All of these are r²SCAN+rVV10's, unless a key names another method. An atom's number is its place in the cell, and a bonded neighbour is any atom within about 1.3 times the sum of the covalent radii, which at a saddle can be a mere contact. Atoms' moments are Hirshfeld's. A slab's gap and edges are those of the whole thin slab at its k-points, surface states and underside included, so they aren't the material's own. Those points omit Γ, so they can overstate even the slab's gap, and serve only to compare states. The dipole is the whole cell's, and is positive where its positive end is on top.", "each": [{"state": "the surface before", "formula": "Al₄₈N₅₁H₂₇", "forms_relaxed_by_dft": 2, "bonded_neighbours_Å": {"N5": "H125 1.02, Al18 1.89, Al19 1.91, Al15 1.91", "H125": "N5 1.02"}, "bader_charges_e": {"N5": -2.03, "H125": 0.34}, "gap_eV": {"r²SCAN+rVV10": 3.64, "HSE06-D3(BJ)": 4.09}, "band_edges_from_the_vacuum_eV": {"r²SCAN+rVV10": {"highest_filled": -4.29, "lowest_empty": -0.66}, "HSE06-D3(BJ)": {"highest_filled": -4.78, "lowest_empty": -0.68}}, "dipole_e_Å": 1.0, "positions_Å": "N5 1.79 3.10 16.33; Al15 0.93 1.49 15.77; Al18 3.58 3.10 15.73; Al19 0.93 4.71 15.77; H125 1.81 3.10 17.36"}, {"state": "the surface after", "formula": "Al₄₈N₅₁H₂₆", "forms_relaxed_by_dft": 2, "bonded_neighbours_Å": {"N5": "Al18 1.86, Al19 1.88, Al15 1.88"}, "bader_charges_e": {"N5": -1.84}, "moments_muB": {"cell": 1.0, "N5": 0.68}, "gap_eV": {"r²SCAN+rVV10": 0.6, "HSE06-D3(BJ)": 1.47}, "band_edges_from_the_vacuum_eV": {"r²SCAN+rVV10": {"highest_filled": -4.47, "lowest_empty": -3.86}, "HSE06-D3(BJ)": {"highest_filled": -4.91, "lowest_empty": -3.44}}, "dipole_e_Å": 0.9, "positions_Å": "N5 1.78 3.10 16.13; Al15 0.92 1.48 15.77; Al18 3.60 3.10 15.72; Al19 0.92 4.73 15.77"}, {"state": "H in the gas", "formula": "H", "bonded_neighbours_Å": {"H1": "none"}, "bader_charges_e": {"H1": 0.0}, "moments_muB": {"molecule": 1.0, "H1": 1.0}}]}, "run_times": ["relaxations with the learned potential PET-MAD and D3(BJ), 2 runs (125 to 126 atoms): 39 to 41 s each on 8 vCPUs (AMD EPYC).", "r²SCAN+rVV10 relaxation in our DFT code, with the learned potential PET-MAD choosing the steps, 4 runs (125 to 126 atoms): 57 to 743 s each on 16 vCPUs (AMD EPYC, AMD EPYC 9755, Intel Xeon 6975P-C, Intel Xeon Platinum 8488C).", "r²SCAN+rVV10 single point in our DFT code, with a search for lower electronic states, 4 runs (125 to 126 atoms): 76 to 246 s each on 16 vCPUs (AMD EPYC, Intel Xeon).", "rev-vdW-DF2 single point in our DFT code, with a search for lower electronic states, 2 runs (125 to 126 atoms): 75 to 88 s each on 16 vCPUs (AMD EPYC, Intel Xeon).", "RPBE single point in our DFT code, with a search for lower electronic states, 2 runs (125 to 126 atoms): 59 to 100 s each on 16 vCPUs (AMD EPYC, Intel Xeon).", "HSE06-D3(BJ) single point in our DFT code, with a search for lower electronic states, 2 runs (125 to 126 atoms): 243 to 524 s each on 16 vCPUs (AMD EPYC, Intel Xeon).", "ωB97M-V single point in our DFT code, with a search for lower electronic states (126 atoms): 841 s on 16 vCPUs (AMD EPYC).", "r²SCAN+rVV10 relaxation of a molecule in our DFT code, with the learned potential PET-MAD choosing the steps (1 atoms): 35 s on 8 vCPUs (AMD EPYC).", "r²SCAN+rVV10 single point of a molecule in our DFT code, with a search for lower electronic states (1 atoms): 34 s on 8 vCPUs (AMD EPYC).", "rev-vdW-DF2 single point of a molecule in our DFT code, with a search for lower electronic states (1 atoms): 10 s on 8 vCPUs (AMD EPYC).", "RPBE single point of a molecule in our DFT code, with a search for lower electronic states (1 atoms): 7 s on 8 vCPUs (AMD EPYC).", "HSE06-D3(BJ) single point of a molecule in our DFT code, with a search for lower electronic states (1 atoms): 8 s on 8 vCPUs (AMD EPYC).", "ωB97M-V single point of a molecule in our DFT code, with a search for lower electronic states (1 atoms): 18 s on 8 vCPUs (AMD EPYC)."]}